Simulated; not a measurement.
{"formula": "Ni2Pt3Ga3", "space_group": "P6_3/mcm", "property": "optical response and colour of a metal", "method": {"name": "r²SCAN", "program": "dft", "known_error": "In our tests on 21 metals, its reflectance near 633 nm missed the measured one by 4 percentage points in the median, but by 19 to 28 in copper, TiN and AuAl₂, and in an earlier test by 38 in VN."}, "notes": ["The spectrum is that of independent particles, without local fields or spin–orbit coupling. The free electrons' damping isn't calculated, but taken as 0.1 eV. The transitions between bands are smeared by 0.1 eV, and their lifetimes, which would smooth peaks and dips, are left out.", "A reflectance is a flat surface's at normal incidence, and the colour is that of its mirror reflection in daylight. They and ε are means over polarisations. The film is free-standing and has that mean ε, and the sunlight is AM1.5G. The sphere is far smaller than the wavelength, and a value for a range is a mean over photon energy.", "The lowest plasmon is taken as the first energy at which ε₁ rises through zero with an ε₂ under 2, or under 5 if that zero is sharp. The strongest peak of energy loss can lie far higher. Over 8 eV ε₁ often grazes zero, so the plasmon can be many eV wide, and another zero could have counted. Its energy hasn't been tested against measurement."], "values": {"unscreened_plasma_energy_of_free_electrons_eV": 3.93, "least_unscreened_plasma_energy_over_polarisations_eV": 3.63, "polarisation_of_plasmon_and_onset": "along c", "lowest_plasmon_eV": 17.94, "interband_onset_eV": null, "reflectance_percent": {"450 nm": 46, "550 nm": 50, "633 nm": 57, "650 nm": 57}, "permittivity_at_633_nm": {"ε1": -3.0, "ε2": 21}, "interband_ε2": {"0.5 eV": 43, "0.75 eV": 26, "1 eV": 22, "1.25 eV": 23, "1.5 eV": 25, "2 eV": 20, "3 eV": 10, "5 eV": 9.1}, "plasmonic_quality_−ε1/ε2_at_633_nm": 0.14, "colour_CIELAB": {"L*": 77, "a*": 4, "b*": 6, "C*": 8}, "sunlight_absorbed_by_an_opaque_piece_percent": 44, "daylight_through_a_10_nm_film_percent": 28, "width_of_hyperbolic_range_eV": 0.0, "absorption_of_a_small_sphere_in_water_um2_per_um3": {"400 to 700 nm": 18, "700 to 1350 nm": 5.8}, "mean_interband_ε2_from_800_to_2500_nm": 25}, "structure": {"cell": {"a": 7.123, "c": 4.959}, "sites": [["Ni", "4d", "1/3", "2/3", 0], ["Pt", "6g", 0.2436, 0, 0.25], ["Ga", "6g", 0.5962, 0, 0.25]], "relaxed_in": "r²SCAN", "starting_structure": "a calculated one from the Alexandria database"}, "ground_state": {"method": "r²SCAN", "program": "dft", "energy_above_hull_meV_per_atom": 100, "magnetic_order": "none"}, "notes_on_the_results": {"notes": ["The free electrons' plasma energy is 3.93 eV (3.6 across c and 4.5 along c). The plasmon is given for light polarised along c, where the crystal conducts best. That polarisation's ε₁ first rises through zero at 1.25 eV, but with an ε₂ of 13 that is too damped to count as a plasmon. The lowest zero that is sharp, or has little loss, is the plasmon at 17.94 eV.", "Up to 8 eV, the mean ε₂ of the transitions between bands has a local peak of 9.0 at 6.7 eV. For light polarised along c, the ε₂ of the transitions between bands is already over 1 at 0.3 eV, the lowest energy that is looked at, so no onset is given. A clear window, in which it stays under 1 just above the plasmon, is looked for only where the plasmon lies under 5 eV.", "At 633 nm, depending on the polarisation, it reflects 58% across c and 55% along c, a contrast of 3 points.", "The absorption of a small sphere of it in water has no strong, clear peak between 0.5 and 5 eV, but rises to 42 μm² per μm³ by 5 eV. The sphere's plasmon needs ε₁ near −3.5 and a small ε₂.", "From 2.26 eV to 2.96 eV, ε₁ is negative for one polarisation and positive for another, and that is the widest of several such stretches. But to count as hyperbolic it has to be larger in size than ε₂ in both, and no such range is 0.05 eV wide. Within that stretch it comes nearest at 2.64 eV, where ε is −2.5 + 13i across c and 4.2 + 11i along c."]}, "run_times": {"this_property": ["r²SCAN single point with independent-particle optics (16 atoms, 324 k-points, 252 bands, k·p interpolation between the k-points): 5.9 min on 4 vCPUs (Intel Xeon)."]}}